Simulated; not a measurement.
{"formula": "K2PbCr2O8", "space_group": "R-3m", "property": "electronic permittivity and Born charges", "method": {"name": "HSE06 perturbation theory, with the ions held, on the structure from r²SCAN", "program": "dft", "known_error": "In our tests of HSE06 on 19 crystals without moments, the electronic permittivity was typically 2% from the measured one, and at worst 35% too low."}, "notes": ["The indices and the reflectance, at normal incidence, hold well below the gap and above the vibrations, and the polarisability is by Clausius and Mossotti's relation. A single permittivity is a mean over directions, and the single index and the reflectance follow from the mean electronic permittivity. The principal indices are listed lowest first, and the birefringence is their spread.", "Tensors have x along a and y in the plane of a and b, and a Born tensor is that of the atom at its site's listed position, with a row for each direction of the field. An element's sites are numbered in the structure's order.", "The values leave out spin–orbit coupling.", "The remaining notes are on the crystal's structure and ground state.", "In a chromate or an alkali metal's vanadate, the gap in r²SCAN can be too wide, as four were by 15 to 23% in our tests.", "With spin–orbit coupling a gap in r²SCAN is usually too narrow, so it needn't be nearer the real one than the gap without."], "caution": "Some of these results are doubtful; see the notes after them.", "values": {"electronic_permittivity": 3.48, "refractive_index": 1.87, "principal_refractive_indices": [1.725, 1.932, 1.932], "birefringence": 0.207, "reflectance_below_the_gap": 0.091, "electronic_polarisability_Å3_per_formula_unit": 21.1, "electronic_permittivity_tensor": [[3.73, 0, 0], [0, 3.73, 0], [0, 0, 2.98]], "born_charges_e": [{"site": "K", "mean": 1.39, "tensor": [[1.25, 0, 0], [0, 1.25, 0], [0, 0, 1.68]]}, {"site": "Pb", "mean": 3.25, "tensor": [[3.6, 0, 0], [0, 3.6, 0], [0, 0, 2.54]]}, {"site": "Cr", "mean": 3.24, "tensor": [[3.74, 0, 0], [0, 3.74, 0], [0, 0, 2.23]]}, {"site": "O1", "mean": -1.01, "tensor": [[-0.53, 0, 0], [0, -0.53, 0], [0, 0, -1.97]]}, {"site": "O2", "mean": -1.75, "tensor": [[-2.81, 1.26, 0.24], [1.26, -1.36, -0.14], [0.22, -0.13, -1.07]]}]}, "structure": {"cell": {"a": 5.693, "c": 20.885}, "sites": [["K", "6c", 0, 0, 0.1983], ["Pb", "3a", 0, 0, 0], ["Cr", "6c", 0, 0, 0.4006], ["O", "6c", 0, 0, 0.3231], ["O", "18h", 0.1584, 0.8416, 0.5739]], "relaxed_in": "r²SCAN", "starting_structure": "a calculated one from the Materials Cloud three-dimensional crystals database, as copied in the data set Massive Atomic Diversity"}, "ground_state": {"method": "r²SCAN", "program": "dft", "energy_above_hull_meV_per_atom": 0, "magnetic_order": "none"}, "notes_on_the_results": {"notes": ["The structure's stability wasn't tested in HSE06. In r²SCAN a vibration at Γ is imaginary, at 31i cm⁻¹."]}, "run_times": {"this_property": ["HSE06 single point (13 atoms, 25 k-points): 7 s on 16 vCPUs (AMD EPYC).", "HSE06 DFPT permittivity and Born charges with their ground state (13 atoms, 25 k-points, further k-points of its own for the field's response): 39 s on 16 vCPUs (AMD EPYC).", "Together these used 12 vCPU-minutes."]}}